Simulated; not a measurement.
{"formula": "CuZn", "space_group": "Pm-3m", "property": "the elastic constants, and the bulk, shear and Young's moduli", "method": {"name": "small strains, starting from the crystal as relaxed in optB88-vdW", "program": "VASP 6.6.1", "run_in": "optB88-vdW", "as_run": ["VASP strained the relaxed crystal, in optB88-vdW."], "in_general": "The cell is strained slightly along each independent direction, its atoms are relaxed, and the elastic constants are read from the stresses, in the ground state's own method and magnetic order. The moduli are Hill's means for a dense polycrystal at 0 K. They say how a perfect crystal gives at first, and nothing of when it yields or breaks. Our DFT code, VASP or ABINIT gives the forces and stresses, and our own scripts fit the constants to them. Outside our DFT code they also relax the atoms, and they correct VASP's stress for its cutoff."}, "notes": ["VASP strained the relaxed crystal, in optB88-vdW."], "caution": "Some of these results are doubtful; see the notes after them.", "values": {"bulk_modulus_in_GPa": 115, "shear_modulus_in_GPa": 28, "Young's_modulus_in_GPa": 78}, "structure": {"cell": {"a": 2.961}, "sites": [["Cu", "1a", 0, 0, 0], ["Zn", "1b", 0.5, 0.5, 0.5]], "relaxed_in": "optB88-vdW", "starting_structure": "a measured one from the Crystallography Open Database"}, "notes_on_the_results": {"notes": ["Elastic constants in GPa (atoms relaxed under strains of about 2%): C₁₁ = 121, C₁₂ = 112, C₄₄ = 75.0.", "A polycrystal, by Hill's mean: bulk modulus 115 GPa, shear modulus 28.0 GPa, Young's modulus 77.8 GPa, Poisson's ratio 0.39. The crystal is so anisotropic that the mean is only a rough guide, since Reuss's and Voigt's bounds put the shear modulus between 9.4 and 46.6 GPa."]}, "run_times": {"this_calculation": ["The learned potential PET-OMat, finite-difference Hessian to precondition DFT's relaxation, 2 runs (2 atoms): 1 s each on 4 vCPUs (Intel Xeon).", "VASP, optB88-vdW relaxation in a fixed cell for the elastic constants, 2 runs (2 atoms, 28×28×28 k-mesh, 1 step): 3.4 min each on 16 vCPUs (Intel Xeon).", "Together these used 1.8 vCPU-hours."]}}